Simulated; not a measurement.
{"material": "amorphous SiO₂/largely crystalline HfO₂ with an oxide layer of 75% W and 25% Ge", "family": "dipole layers between amorphous silica and largely crystalline hafnia", "design": {"dopant": "W", "codopant": "Ge", "share": 25}, "added_cations_1e14_per_cm2": {"Ge": 1.81, "W": 5.44}, "method": "Learned potentials made this structure. NEP89 quenched the two films, and PET-MAD relaxed them, and then, with every mass set to 25 u, melted the middle of the stack at 5000 K, held it at 3200 K for 4.5 ps, cooled it to 1400 K in 9 ps and then to 100 K, and relaxed it. r²SCAN at 500 eV (PAW, Γ point, dipole correction) then relaxed it for up to 12 steps, towards 0.12 eV/Å. Atoms tagged 0 stayed where the potentials put them, and those tagged 2 moved as one body. The undoped stacks' and crystalline oxides' values were calculated beforehand in the DFT code, with the same PAW files. A threshold shift is the vacuum step of a blank, which is the same stack with a layer of HfO₂, less this stack's.", "check_against_measurements": "This method missed its check: for six elements, differences between mean shifts were 0.32 V off, where 0.25 was allowed and predicting no change gives 0.44. That supports a large change's direction, and not its size. The other quantities are unchecked. No measured shift was compared for Ge. No measured shift was compared for W.", "limits": "There is no silicon channel, gate metal or fixed charge, and the layer was put at the interface by hand. The potentials have no explicit long-range electrostatics. PET-MAD's energies favour large dipoles more than r²SCAN's do, so it probably exaggerates differences between layers. The slab's free faces can set its gap. The melt's height is fixed by an assumed volume for each oxide, which the added thickness mostly repeats.", "note": "This is one small glass. Its step scatters from glass to glass by 0.6 to 1.2 V, depending on the layer, so only the mean of many is a prediction. A state's shares are as the DFT code divides it among the atoms, and another division would give other shares.", "zero_of_the_shifts": "The blank only adds HfO₂ to HfO₂, which should shift nothing, yet its vacuum step lies 0.26 ± 0.05 V from that of the stack with no layer, for an unknown cause. So the zero of these shifts is unsure by about that much, and those from the blank were mostly more negative than the measured ones.", "threshold_shift_of_all_cells_V": {"mean": -0.291, "standard_error": 0.09, "cells": 120, "mean_from_the_stack_with_no_layer": -0.028}, "r2SCAN": {"vacuum_step_hafnia_less_silica_eV": -0.611, "slab_gap_eV": 2.695, "highest_filled_state_shares": {"O": 0.96, "Si": 0.0, "Hf": 0.04, "W": 0.0, "Ge": 0.0}, "lowest_empty_state_shares": {"O": 0.38, "Si": 0.02, "Hf": 0.03, "W": 0.57, "Ge": 0.0}, "threshold_shift_V": -0.305, "largest_force_left_eV_per_angstrom": 0.112, "dopants": {"Ge": {"effective_coordination_number": 3.88, "oxygen_bond_angstrom": 1.748, "share_of_its_oxygens_on_Si": 0.25, "share_of_its_oxygens_on_Hf": 0.5}, "W": {"effective_coordination_number": 4.3, "oxygen_bond_angstrom": 1.831, "share_of_its_oxygens_on_Si": 0.17, "share_of_its_oxygens_on_Hf": 0.66}}, "Si_O_Si_bridges": 42, "oxygens_on_one_Si": 12, "O_O_bonds": 0}, "structure_from_the_learned_potentials": {"cell_angstrom": [10.5, 10.5, 31.0], "elements": "O O O O O O O O O O Si O O Si O Si O Si Si Si O O Si O Si Si O O O O O O O O O Si Si Si Si O O O O Si Si Si Si O O O O O O Si O Si Si Si O Si Si O O O Si O O O O O O O O O Hf O O Hf O O O O Hf Hf O Hf Hf O O O O O O O Hf Hf Hf O O O Hf O O O O Hf O O O O O Hf Hf O O O O Hf O O O Hf Hf O O Hf Hf O O O Hf O Hf O O Hf Hf O Hf O Hf O O O O O O O O O W W O W Ge O O O O O O O Ge O W O O O O O W O O W", "tags": "111111010110011001101100110001111110100000001100101011010100010101000000212212122222111121121111122112211112221212222211212122112222211111212211111111111111111111111111111111", "positions_angstrom": [[2.329, 3.27, 11.493], [6.833, 1.846, 15.658], [9.587, 9.881, 11.143], [1.373, 0.574, 10.324], [0.331, 4.816, 10.728], [8.584, 2.718, 13.228], [4.453, 9.65, 7.1], [9.89, 0.39, 13.506], [8.537, 1.467, 6.651], [8.966, 6.518, 11.355], [5.424, 1.242, 15.118], [7.376, 3.233, 5.338], [0.946, 4.693, 7.34], [0.978, 6.99, 16.998], [5.738, 0.113, 10.946], [6.876, 3.673, 9.262], [5.668, 2.308, 6.863], [5.973, 10.208, 12.497], [1.353, 2.196, 10.678], [7.638, 4.477, 6.379], [7.884, 4.416, 10.352], [6.943, 2.116, 9.749], [7.037, 1.801, 6.124], [3.736, 7.984, 9.159], [10.009, 1.965, 13.125], [10.47, 10.3, 9.864], [4.227, 7.091, 6.752], [0.634, 2.072, 6.932], [2.06, 8.692, 7.233], [7.544, 9.99, 12.759], [6.299, 1.655, 18.203], [3.078, 5.657, 10.316], [5.224, 5.399, 16.512], [0.002, 2.204, 11.609], [1.64, 5.502, 12.751], [10.15, 5.696, 7.364], [8.599, 6.802, 12.889], [1.544, 3.213, 7.669], [5.978, 0.838, 9.51], [6.539, 0.26, 5.746], [0.088, 8.867, 9.066], [5.784, 6.479, 8.729], [7.687, 3.846, 7.877], [4.573, 2.698, 7.989], [5.459, 7.234, 12.741], [4.418, 6.641, 9.816], [0.469, 8.68, 7.484], [9.09, 5.178, 6.239], [5.219, 6.827, 11.194], [5.279, 3.87, 8.904], [1.68, 8.412, 16.884], [10.352, 9.984, 6.708], [2.471, 0.997, 13.853], [9.119, 9.714, 12.674], [9.738, 0.863, 8.838], [1.91, 4.879, 11.26], [5.798, 6.813, 7.122], [9.302, 5.297, 10.354], [4.536, 1.378, 8.945], [9.944, 0.983, 7.238], [3.575, 8.362, 7.57], [7.019, 6.937, 13.129], [6.461, 5.6, 6.292], [0.695, 3.858, 16.633], [6.073, 9.755, 6.963], [5.488, 0.844, 13.554], [9.519, 5.755, 8.857], [6.605, 8.215, 6.811], [3.15, 3.108, 7.328], [6.627, 10.364, 8.379], [1.504, 2.949, 9.257], [10.481, 7.232, 6.967], [4.69, 1.423, 23.844], [2.026, 5.908, 17.603], [1.188, 8.144, 25.234], [1.185, 9.398, 23.651], [3.216, 5.239, 22.019], [6.436, 5.56, 24.134], [0.66, 3.052, 19.495], [1.19, 6.673, 23.846], [6.436, 4.185, 25.604], [8.184, 9.4, 23.651], [9.937, 5.562, 24.134], [4.689, 2.893, 25.236], [7.614, 6.886, 17.015], [1.022, 9.549, 21.413], [4.608, 4.751, 14.838], [10.078, 5.452, 22.012], [8.187, 6.676, 23.844], [9.033, 1.924, 17.89], [8.006, 2.784, 20.119], [1.19, 4.147, 23.654], [6.455, 0.134, 22.028], [8.176, 0.204, 20.152], [0.787, 4.928, 14.448], [1.136, 4.063, 21.513], [1.285, 9.861, 18.143], [2.939, 1.745, 25.661], [2.937, 4.186, 25.612], [9.883, 8.156, 21.634], [8.156, 4.288, 21.49], [9.933, 1.746, 25.661], [2.939, 6.997, 25.662], [2.662, 2.767, 21.914], [1.697, 1.113, 16.454], [10.139, 6.702, 20.186], [1.077, 8.465, 19.661], [6.437, 9.437, 25.609], [8.188, 1.428, 23.835], [4.688, 6.675, 23.842], [2.839, 10.342, 21.987], [9.935, 0.31, 24.135], [4.642, 9.521, 21.506], [6.436, 6.994, 25.661], [9.937, 6.996, 25.66], [4.693, 9.399, 23.649], [4.684, 4.148, 23.653], [2.937, 0.311, 24.134], [6.287, 2.901, 21.905], [5.464, 10.041, 19.634], [1.186, 1.423, 23.851], [5.016, 6.406, 21.001], [4.689, 8.144, 25.234], [9.94, 0.223, 21.981], [2.938, 9.437, 25.603], [8.187, 2.894, 25.23], [6.489, 1.448, 20.374], [9.758, 9.542, 17.423], [8.187, 4.152, 23.648], [6.442, 1.743, 25.658], [8.187, 8.145, 25.235], [9.936, 4.188, 25.605], [6.44, 0.308, 24.133], [6.503, 5.47, 22.05], [4.245, 2.4, 15.302], [9.732, 1.61, 20.284], [8.04, 9.177, 21.521], [6.299, 8.112, 21.524], [1.187, 2.896, 25.238], [0.528, 2.741, 14.196], [2.938, 5.558, 24.138], [9.932, 9.438, 25.606], [8.413, 8.141, 19.59], [7.105, 4.222, 18.047], [3.704, 7.898, 21.038], [8.579, 5.529, 20.008], [7.05, 9.45, 17.577], [9.081, 5.423, 13.758], [3.02, 3.395, 18.051], [8.426, 3.774, 15.886], [4.948, 9.83, 17.836], [8.441, 8.379, 17.835], [5.197, 8.831, 12.85], [1.511, 4.171, 18.208], [6.377, 5.821, 17.756], [0.825, 0.43, 19.835], [6.28, 4.159, 13.955], [4.671, 4.376, 20.252], [3.265, 10.375, 18.211], [9.353, 8.202, 13.268], [1.194, 5.376, 19.905], [4.66, 8.192, 17.555], [7.963, 3.986, 14.246], [2.616, 4.108, 14.856], [4.402, 3.357, 21.677], [10.114, 6.975, 17.943], [5.793, 6.503, 19.194], [4.525, 6.369, 13.728], [4.504, 1.754, 20.708], [9.939, 2.939, 21.76], [2.257, 2.1, 15.122], [0.604, 6.512, 15.488], [5.019, 0.005, 16.063], [7.562, 2.623, 17.279]]}, "structure_after_r2SCAN": {"cell_angstrom": [10.5, 10.5, 31.0], "elements": "O O O O O O O O O O Si O O Si O Si O Si Si Si O O Si O Si Si O O O O O O O O O Si Si Si Si O O O O Si Si Si Si O O O O O O Si O Si Si Si O Si Si O O O Si O O O O O O O O O Hf O O Hf O O O O Hf Hf O Hf Hf O O O O O O O Hf Hf Hf O O O Hf O O O O Hf O O O O O Hf Hf O O O O Hf O O O Hf Hf O O Hf Hf O O O Hf O Hf O O Hf Hf O Hf O Hf O O O O O O O O O W W O W Ge O O O O O O O Ge O W O O O O O W O O W", "tags": "111111010110011001101100110001111110100000001100101011010100010101000000212212122222111121121111122112211112221212222211212122112222211111212211111111111111111111111111111111", "positions_angstrom": [[2.396, 3.291, 11.453], [7.142, 2.334, 15.433], [9.696, 9.957, 11.153], [1.461, 0.571, 10.25], [0.329, 4.81, 10.73], [8.718, 2.866, 13.075], [4.453, 9.65, 7.1], [9.955, 0.504, 13.534], [8.537, 1.467, 6.651], [8.978, 6.62, 11.253], [5.76, 1.625, 14.938], [7.376, 3.233, 5.338], [0.946, 4.693, 7.34], [1.367, 7.415, 16.667], [5.766, 0.103, 10.922], [6.876, 3.673, 9.262], [5.668, 2.308, 6.863], [6.081, 10.34, 12.483], [1.442, 2.184, 10.66], [7.638, 4.477, 6.379], [7.88, 4.438, 10.35], [6.947, 2.116, 9.736], [7.037, 1.801, 6.124], [3.736, 7.984, 9.159], [10.121, 2.063, 13.1], [10.53, 10.32, 9.842], [4.227, 7.091, 6.752], [0.634, 2.072, 6.932], [2.06, 8.692, 7.233], [7.645, 10.081, 12.707], [6.733, 2.122, 17.941], [3.127, 5.659, 10.304], [5.629, 5.721, 16.374], [0.105, 2.172, 11.576], [1.66, 5.554, 12.696], [10.15, 5.696, 7.364], [8.659, 6.948, 12.79], [1.544, 3.213, 7.669], [5.978, 0.838, 9.51], [6.539, 0.26, 5.746], [0.088, 8.867, 9.066], [5.784, 6.479, 8.729], [7.687, 3.846, 7.877], [4.573, 2.698, 7.989], [5.512, 7.414, 12.728], [4.434, 6.671, 9.832], [0.469, 8.68, 7.484], [9.09, 5.178, 6.239], [5.215, 6.996, 11.193], [5.279, 3.87, 8.904], [2.072, 8.833, 16.516], [10.352, 9.984, 6.708], [2.787, 1.201, 13.614], [9.218, 9.824, 12.674], [9.738, 0.863, 8.838], [1.93, 4.896, 11.244], [5.798, 6.813, 7.122], [9.308, 5.316, 10.356], [4.536, 1.378, 8.945], [9.944, 0.983, 7.238], [3.575, 8.362, 7.57], [7.085, 7.111, 13.043], [6.461, 5.6, 6.292], [0.917, 4.338, 16.52], [6.073, 9.755, 6.963], [5.746, 1.138, 13.399], [9.519, 5.755, 8.857], [6.605, 8.215, 6.811], [3.15, 3.108, 7.328], [6.627, 10.364, 8.379], [1.504, 2.949, 9.257], [10.481, 7.232, 6.967], [5.197, 2.008, 23.54], [2.459, 6.346, 17.229], [1.694, 8.729, 24.93], [1.692, 9.983, 23.346], [3.796, 5.828, 21.698], [6.943, 6.145, 23.829], [1.201, 3.52, 19.272], [1.697, 7.258, 23.542], [6.943, 4.77, 25.3], [8.69, 9.985, 23.347], [10.444, 6.146, 23.829], [5.196, 3.478, 24.931], [8.058, 7.311, 16.694], [1.514, 10.075, 21.098], [4.766, 4.971, 14.843], [10.609, 6.017, 21.705], [8.694, 7.261, 23.539], [9.512, 2.319, 17.643], [8.489, 3.29, 19.796], [1.697, 4.732, 23.35], [6.946, 0.678, 21.731], [8.654, 0.711, 19.868], [0.801, 5.112, 14.445], [1.603, 4.575, 21.234], [1.7, 10.267, 17.812], [3.446, 2.33, 25.357], [3.444, 4.771, 25.308], [10.366, 8.71, 21.343], [8.627, 4.801, 21.186], [10.439, 2.331, 25.357], [3.446, 7.582, 25.357], [3.189, 3.369, 21.652], [2.002, 1.423, 16.254], [10.626, 7.23, 19.911], [1.566, 8.92, 19.377], [6.944, 10.022, 25.305], [8.694, 2.013, 23.531], [5.194, 7.26, 23.538], [3.313, 10.904, 21.67], [10.442, 0.895, 23.83], [5.106, 10.073, 21.232], [6.943, 7.579, 25.356], [10.444, 7.581, 25.355], [5.2, 9.984, 23.344], [5.191, 4.733, 23.348], [3.444, 0.896, 23.829], [6.8, 3.452, 21.607], [5.933, 10.546, 19.368], [1.693, 2.008, 23.546], [5.502, 6.963, 20.706], [5.196, 8.729, 24.929], [10.47, 0.793, 21.681], [3.444, 10.022, 25.298], [8.694, 3.479, 24.926], [6.961, 1.967, 20.092], [10.163, 9.95, 17.063], [8.694, 4.737, 23.344], [6.949, 2.328, 25.354], [8.693, 8.73, 24.93], [10.442, 4.773, 25.301], [6.946, 0.893, 23.829], [6.98, 6.008, 21.744], [4.506, 2.696, 15.103], [10.212, 2.102, 20.006], [8.509, 9.693, 21.238], [6.78, 8.648, 21.257], [1.694, 3.481, 24.934], [0.692, 2.844, 14.107], [3.445, 6.143, 23.834], [10.439, 10.022, 25.302], [8.888, 8.642, 19.301], [7.667, 4.703, 17.762], [4.19, 8.462, 20.707], [9.07, 6.037, 19.725], [7.446, 9.864, 17.322], [9.177, 5.587, 13.616], [3.445, 3.879, 17.643], [8.905, 4.034, 15.59], [5.346, 10.208, 17.623], [8.858, 8.818, 17.539], [5.273, 9.009, 12.922], [1.953, 4.656, 17.958], [6.848, 6.265, 17.492], [1.235, 0.878, 19.472], [6.403, 4.416, 13.84], [5.18, 4.916, 19.912], [3.674, 10.78, 17.975], [9.447, 8.306, 13.226], [1.696, 5.873, 19.599], [5.046, 8.567, 17.374], [8.074, 4.131, 14.073], [2.753, 4.297, 14.679], [4.925, 3.954, 21.378], [10.56, 7.423, 17.682], [6.372, 7.022, 18.93], [4.589, 6.547, 13.718], [4.997, 2.325, 20.42], [10.401, 3.488, 21.464], [2.52, 2.335, 14.847], [0.867, 6.841, 15.226], [5.436, 0.357, 15.863], [8.039, 3.057, 17.083]]}, "run_times": ["melt and quench of 2 cells with the learned potential PET-MAD, 64 runs (174 atoms): 2,269 to 6,109 s each on 4 vCPUs (AMD EPYC, Intel Xeon).", "r²SCAN relaxation, 127 runs (174 atoms): 127 to 1,361 s each on 16 vCPUs (AMD EPYC, Intel Xeon).", "HSE06 single point, 4 runs (174 atoms): 421 to 807 s each on 16 vCPUs (AMD EPYC, Intel Xeon)."]}